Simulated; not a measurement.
{"formula": "AgCd2AlO4", "space_group": "I-42m", "property": "surface energy and band edges", "of": {"face": "(1 1 0)", "terminations": ["O, with 2 Cd at 0.35 Å beneath it as cut", "AgAlO2, with O at 1.45 Å beneath it as cut"]}, "method": {"name": "r²SCAN on a slab, with HSE06 for the band edges that are marked so", "program": "dft", "known_error": "In our tests on ten faces, ionisation energies were on average 0.4 eV off in HSE06 and 0.8 in r²SCAN, and up to 1.1 and 1.7 too low (MgO), and seven faces' affinities 0.3 and 0.4 eV off on average, and up to 0.9 and 1.2; the surface energy is untested."}, "notes": ["The cut breaks 6.3 Cd–O (2.19 Å), 3.2 Ag–O (2.38 Å) and 3.2 Al–O (1.77 Å) bonds per nm², for the two new faces together.", "The slab's two sides differ, so its energy and stress are their means, and any pair of numbers is in the order of the terminations.", "The slab is bare and stoichiometric. A learned potential (PET-OMat) chose its cut and starting positions, from which r²SCAN relaxed it, with its middle held. A reconstruction may have been missed.", "The remaining notes are on the crystal's structure and ground state.", "r²SCAN puts Cu's and Ag's filled d levels too high, so such a compound's gap is typically 0.8 to 1.5 eV too narrow, and can close."], "values": {"mean_surface_energy_J_per_m2": 1.17, "ionisation_energy_eV": [5.57, 5.7], "electron_affinity_eV": [5.29, 5.43], "ionisation_energy_hse06_eV": [6.33, 6.48], "electron_affinity_hse06_eV": [4.97, 5.12], "mean_tensile_surface_stress_averaged_over_directions_N_per_m": -0.1, "outer_atoms_move_out_from_slab_middle_A": [{"O": 0.11}, {"Ag": 0.03, "Al": -0.29, "O": -0.01}]}, "structure": {"cell": {"a": 5.116, "c": 8.756}, "sites": [["Ag", "2a", 0, 0, 0], ["Cd", "4d", 0, 0.5, 0.25], ["Al", "2b", 0, 0, 0.5], ["O", "8i", 0.2011, 0.2011, 0.3854]], "relaxed_in": "r²SCAN", "starting_structure": "a calculated one from the Alexandria database", "slab": {"atoms": 40, "thickness_A": 18.1, "surface_cell": {"a": 5.68, "b": 5.68, "gamma": 100.9}}}, "ground_state": {"method": "r²SCAN", "program": "dft", "energy_above_hull_meV_per_atom": 93, "magnetic_order": "none"}, "run_times": {"this_property": ["The learned potential PET-OMat, first guess at the structure, which DFT may not use (8 atoms): 8 s on 4 vCPUs (Intel Xeon).", "The learned potential PET-OMat, screening and relaxations of candidate slabs, 4 runs (at most 128 atoms): from 67 s (1 face) to 13 min (13 faces) on 16 vCPUs (AMD EPYC), summing to 17 min.", "r²SCAN single point, 7 runs (cell with vacuum): from 17 s (48 atoms, 8 k-points) to 85 s (48 atoms, 80 k-points) on 16 vCPUs (AMD EPYC), summing to 4.5 min.", "r²SCAN single point, 6 runs: from 18 s (8 atoms, 288 k-points) to 73 s (8 atoms, 1,920 k-points) on 4 vCPUs (AMD EPYC), summing to 3.7 min.", "r²SCAN single point, 3 runs: from 17 s (8 atoms, 250 k-points) to 59 s (8 atoms, 260 k-points) on 4 vCPUs, summing to 1.9 min.", "r²SCAN single point (48 atoms, 18 k-points, cell with vacuum): 4 s on one H100 GPU.", "r²SCAN relaxation in a fixed cell (48 atoms, 15 k-points, cell with vacuum, 5 steps): 2.1 min on 4 vCPUs (Intel Xeon 6975P-C).", "r²SCAN relaxation in a fixed cell, 5 runs (cell with vacuum): from 18 s (24 atoms, 16 k-points, 7 steps) to 99 s (80 atoms, 15 k-points, 6 steps) on 16 vCPUs (AMD EPYC), summing to 3.2 min.", "r²SCAN single point with band energies, 3 runs (cell with vacuum): from 44 s (40 atoms, 36 k-points, bands at 28 k-points) to 2.6 min (80 atoms, 18 k-points, bands at 18 k-points) on 16 vCPUs (AMD EPYC), summing to 4.2 min.", "r²SCAN single point with band energies, 2 runs (8 atoms, bands at 1 k-point): 8 s (147 k-points) and 10 s (6×6×6 k-mesh) on 4 vCPUs (AMD EPYC).", "HSE06 single point with band energies (8 atoms, 147 k-points, bands at 2 k-points): 21 s on 16 vCPUs (Intel Xeon).", "HSE06 single point, 3 runs (cell with vacuum): from 34 s (24 atoms, 9 k-points) to 2.8 min (48 atoms, 8 k-points) on 16 vCPUs (AMD EPYC), summing to 4.5 min.", "Together these used 9.6 vCPU-hours and 4 s of an H100.", "These runs were for 4 cuts of its faces together."]}}